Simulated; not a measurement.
{"formula": "La2Pt3Sb", "space_group": "Fmmm", "property": "orbital make-up of the electronic states", "method": {"name": "r²SCAN, with Löwdin's projections of the states", "program": "our DFT code", "known_error": "In our tests on 61 crystals, our DFT code and VASP agreed within 0.05 eV on a centre and 1 point on a share nine times in ten, but another choice of orbitals often changes a share by 10 to 60% of itself, and typically moves a centre by 0.1 eV, or by 0.3 for an early metal's d and 0.7 for a metal's p."}, "notes": ["Our DFT code projects the states on free atoms' orbitals, made orthogonal by Löwdin's method, and our own script averages over energy, so counts and shares are approximate.", "A shell's centre is the mean energy of the middle 80% of its filled states, over all its element's atoms, and its marks are the means around their 10% and 90% points. Its count includes its share of the bonds, so a formally empty shell has one too.", "Energies are from the Fermi level, and states are counted down to −12 eV, or −17 for La 5d, Sb 5s and Sb 5p. A shell may have gaps between its marks, so its centre is a mean and needn't be a level. Weight in a distant band can pull a mark far out, and the centre too.", "Densities of states are of both spins, and are converged to about 5%, except beside narrow peaks and in dips. Those at the Fermi level are averaged over about 0.1 eV, so beside a steep edge they take in its tail.", "The rest of the states lies in shells that aren't named, such as most elements' outer s, or in no orbital, as between the atoms. Most metals' empty p shells aren't projected on, so their neighbours' counts and shares take in part of that weight.", "The d shell of La is wide enough to take in part of the neighbours' states, so its weight in the filled states and at the Fermi level can be too high.", "The f shell of La is empty in the free atom, so its count is mixed in from other states, and its weight in the filled states and at the Fermi level depends much on the projection.", "These states are calculated without spin–orbit coupling, which would split Pt 5d and Sb 5p."], "structure": {"cell": {"a": 8.176, "b": 9.137, "c": 15.641}, "sites": [["La", "8f", 0.25, 0.25, 0.25], ["La", "8g", 0.2341, 0, 0], ["Pt", "8i", 0, 0, 0.1663], ["Pt", "16m", 0, 0.2484, 0.0833], ["Sb", "8i", 0, 0, 0.3352]], "relaxed_in": "r²SCAN", "starting_structure": "a calculated one from the Alexandria database"}, "values": {"filled_shells": {"La 5d": {"electrons_per_atom": 1.9, "centre_eV": -2.94, "lower_mark_eV": -6.2, "upper_mark_eV": -0.7}, "La 4f": {"electrons_per_atom": 0.2, "centre_eV": -2.07, "lower_mark_eV": -4.6, "upper_mark_eV": -0.4}, "Pt 5d": {"electrons_per_atom": 9.0, "centre_eV": -3.25, "lower_mark_eV": -4.9, "upper_mark_eV": -1.5}, "Sb 5s": {"electrons_per_atom": 1.5, "centre_eV": -9.89, "lower_mark_eV": -10.5, "upper_mark_eV": -4.1}, "Sb 5p": {"electrons_per_atom": 3.5, "centre_eV": -3.27, "lower_mark_eV": -5.6, "upper_mark_eV": -0.7}}, "states_at_the_fermi_level_per_eV_per_atom": 0.22, "mean_states_per_eV_per_atom_in_ranges_from_the_fermi_level": {"−1.5 to 0 eV": 0.6, "−0.3 to 0 eV": 0.29, "0 to 0.3 eV": 0.53, "0 to 1.5 eV": 0.7}, "shares_at_the_fermi_level_percent": {"La 5d": 40, "Pt 5d": 25, "Sb 5p": 13, "La 4f": 5, "the rest": 18}, "states_at_the_fermi_level_per_eV_per_atom_of_its_element": {"La 5d": 0.26, "La 4f": 0.031, "Pt 5d": 0.11, "Sb 5s": 0.005, "Sb 5p": 0.17}}, "ground_state": {"method": "r²SCAN", "program": "our DFT code", "energy_above_hull_meV_per_atom": 83, "magnetic_order": "none"}, "notes_on_the_results": {"notes": ["Within 1.5 eV of the Fermi level the density of states, per eV and atom and averaged over about 0.1 eV, is highest (1.23) at the lower end of that range. Within 1.5 eV of the Fermi level it is lowest (0.21) at −0.05 eV."]}, "run_times": {"this_property": ["Our DFT code, r²SCAN single point with density of states (12 atoms, 6×6×6 k-mesh, 12×12×12 k-mesh for the density of states): 95 s on 16 vCPUs (Intel Xeon)."]}}